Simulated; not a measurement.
{"formula": "La4Pd3Te8", "space_group": "P-4m2", "property": "optical response and colour of a metal", "method": {"name": "r²SCAN+rVV10", "program": "dft", "known_error": "In our tests on 21 metals, its reflectance near 633 nm missed the measured one by 4 percentage points in the median, but by 19 to 28 in copper, TiN and AuAl₂, and in an earlier test by 38 in VN."}, "notes": ["The spectrum is that of independent particles, without local fields or spin–orbit coupling. The free electrons' damping isn't calculated, but taken as 0.1 eV. The transitions between bands are smeared by 0.1 eV, and their lifetimes, which would smooth peaks and dips, are left out.", "A reflectance is a flat surface's at normal incidence, and the colour is that of its mirror reflection in daylight. They and ε are means over polarisations. The film is free-standing and has that mean ε, and the sunlight is AM1.5G. The sphere is far smaller than the wavelength, and a value for a range is a mean over photon energy.", "r²SCAN+rVV10 misplaces the f levels of La, so the transitions from or to them are unreliable.", "The lowest plasmon is taken as the first energy at which ε₁ rises through zero with an ε₂ under 2, or under 5 if that zero is sharp. The strongest peak of energy loss can lie far higher. Over 8 eV ε₁ often grazes zero, so the plasmon can be many eV wide, and another zero could have counted. Its energy hasn't been tested against measurement."], "values": {"unscreened_plasma_energy_of_free_electrons_eV": 4.52, "least_unscreened_plasma_energy_over_polarisations_eV": 0.21, "polarisation_of_plasmon_and_onset": "across c", "lowest_plasmon_eV": 14.91, "interband_onset_eV": null, "reflectance_percent": {"450 nm": 43, "550 nm": 48, "633 nm": 41, "650 nm": 40}, "permittivity_at_633_nm": {"ε1": 11, "ε2": 12}, "interband_ε2": {"0.5 eV": 5.5, "0.75 eV": 5.2, "1 eV": 6.6, "1.25 eV": 5.4, "1.5 eV": 6.4, "2 eV": 13, "3 eV": 11, "5 eV": 8.5}, "colour_CIELAB": {"L*": 74, "a*": -6, "b*": 3, "C*": 7}, "sunlight_absorbed_by_an_opaque_piece_percent": 52, "daylight_through_a_10_nm_film_percent": 29, "width_of_hyperbolic_range_eV": 0.9, "absorption_of_a_small_sphere_in_water_um2_per_um3": {"400 to 700 nm": 15, "700 to 1350 nm": 8.2}, "mean_interband_ε2_from_800_to_2500_nm": 5.8}, "structure": {"cell": {"a": 4.565, "c": 19.488}, "sites": [["La", "2g", 0, 0.5, 0.1245], ["La", "2g", 0, 0.5, 0.6165], ["Pd", "1a", 0, 0, 0], ["Pd", "1b", 0.5, 0.5, 0], ["Pd", "1c", 0.5, 0.5, 0.5], ["Te", "2e", 0, 0, 0.2539], ["Te", "2f", 0.5, 0.5, 0.254], ["Te", "2g", 0, 0.5, 0.4259], ["Te", "2g", 0, 0.5, 0.9184]], "relaxed_in": "r²SCAN+rVV10", "starting_structure": "a calculated one from the Alexandria database"}, "ground_state": {"method": "r²SCAN+rVV10", "program": "dft", "energy_above_hull_meV_per_atom": 63, "magnetic_order": "none"}, "notes_on_the_results": {"notes": ["The free electrons' plasma energy is 4.52 eV (5.5 across c and 0.2 along c). The plasmon is given for light polarised across c, where the crystal conducts best. That polarisation's ε₁ first rises through zero at 1.43 eV, but with an ε₂ of 7.5 that is too damped to count as a plasmon. The lowest zero that is sharp, or has little loss, is the plasmon at 14.91 eV.", "Up to 8 eV, the mean ε₂ of the transitions between bands has a local peak of 16 at 2.2 eV. For light polarised across c, the ε₂ of the transitions between bands is already over 1 at 0.3 eV, the lowest energy that is looked at, so no onset is given. A clear window, in which it stays under 1 just above the plasmon, is looked for only where the plasmon lies under 5 eV.", "Between 0.5 and 5 eV, a small sphere of it in water absorbs with its most prominent peak at 1.34 eV, where its cross-section for each volume is 13 μm² per μm³ and ε is −2.7 + 7.4i for the polarisation that absorbs most. By 5 eV that cross-section has risen further, to 48. The sphere's plasmon needs ε₁ near −3.5 and a small ε₂.", "From 0.3 eV, the lowest energy that is looked at, to 1.20 eV the crystal is hyperbolic: ε₁ is negative for one polarisation and positive for another, and in both larger in size than ε₂. The loss matters least at 0.56 eV, where ε is −81 + 24i across c and 16 + 1.3i along c. Its upper end is set by the negative ε₁, and just beyond it ε is −7.6 + 7.7i across c."]}, "run_times": {"this_property": ["r²SCAN+rVV10 single point with independent-particle optics (15 atoms, 196 k-points, 98-point k-mesh for the optics, 289 bands, k·p interpolation between the k-points): 2.5 min on 16 vCPUs (Intel Xeon)."]}}